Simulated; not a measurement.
{"material": "Ni₂In₃ with Au on 1 of 8 Ni sites and Pb on 6 of 12 In sites", "family": "alloyed compounds of solder joints and wire bonds", "design": {"compound": "Ni2In3", "pad_additive": "Au", "pad_percent": 10, "solder_additive": "Pb", "solder_percent": 50}, "formula": "Ni7AuIn6Pb6", "started_from": "a measured structure of the plain compound (Zeitschrift für Metallkunde 41, 401, 1950; Crystallography Open Database 1538148)", "space_group_of_that_start": "P-3m1", "method": "r²SCAN, at 0 K, with the cell and atoms relaxed and without spin–orbit coupling", "check_against_measurements": {"summary": "For plain compounds the change of volume passed its check against diffraction, where differences between two missed by 1.6 percentage points (root mean square, 106 crystals), or 2.1 for those of Fe and Co (19). So did an additive's effect on it in alloys without Fe or Co, missing by 0.8 in 10 series. The heat was compared with calorimetry on 52 crystals, and on 11 additions, whose effects it missed by 3.7 kJ for each mole of atoms, against a bar of 2.5, and the energy above rivals is unchecked.", "properties": {"change of volume": {"bar": "missed, with an error in an additive's effect of 1.01 percentage points in alloys with Fe or Co, the only ones that missed, against a bar of 1 and 1.7 for predicting no change", "least_change_taken_as_resolved": "2.2 percentage points"}, "heat of reaction": {"bar": "missed, with an error in a change of 11 kJ for each mole of atoms, against a bar of 8 and 27 for predicting no change", "least_change_taken_as_resolved": "11.1 kJ/mol of atoms"}}}, "warnings": "The compound is in the lowest of the ordered structures that were tried, which isn't always the one that is known, and it may form only when hot or under pressure. Most measured compounds of Cu, Ni, Fe and Co give out more heat than is calculated, so a positive heat needn't mean that one doesn't form. The rivals are the elements and a list of binary compounds, calculated in the same way, with no solid solutions or ternary compounds. Phonons aren't tested.", "volume_change_on_forming_from_the_solid_elements_percent": -5.36, "heat_of_formation_kJ_per_mole_of_atoms": 0.67, "energy_above_its_rivals_kJ_per_mole_of_atoms": 14.76, "rivals_lowest_mixture_by_shares_of_the_atoms": {"Ni": 0.05, "Pb": 0.15, "AuPb3": 0.2, "NiIn": 0.6}, "largest_move_of_an_atom_on_relaxing_angstrom": 0.73, "largest_strain_of_the_cells_shape_percent": 15.1, "passes_the_test_of_stability": false, "test_of_stability": "On relaxing, no atom moves by over 0.6 Å and the cell's shape strains by at most 12%. The crystal also lies at most 5 kJ for each mole of atoms above its rivals, or, if the compound without additives already lies above its own rivals, at most 5 kJ more than that.", "volume_cubic_angstrom_per_atom": 20.619, "density_g_per_cm3": 10.228, "structure_before_relaxing": {"cell_angstrom": [[7.2373, 0.0, 0.0], [2.8186, 6.6659, 0.0], [2.9458, 1.9528, 8.5316]], "symbols": ["Au", "Ni", "In", "Pb", "Pb", "Ni", "Ni", "In", "Pb", "Pb", "Ni", "Ni", "In", "Pb", "Pb", "Ni", "Ni", "In", "In", "In"], "fractional_positions": [[0.09917, 0.76583, 0.78375], [0.90083, 0.23417, 0.71625], [0.0, -0.0, 0.5], [0.84617, 0.51283, 0.91025], [0.15383, 0.48717, 0.58975], [0.09917, 0.76583, 0.28375], [0.90083, 0.23417, 0.21625], [0.0, 0.0, 0.0], [0.84617, 0.51283, 0.41025], [0.15383, 0.48717, 0.08975], [0.59917, 0.26583, 0.53375], [0.40083, 0.73417, 0.46625], [0.5, 0.5, 0.25], [0.34617, 0.01283, 0.66025], [0.65383, 0.98717, 0.33975], [0.59917, 0.26583, 0.03375], [0.40083, 0.73417, 0.96625], [0.5, 0.5, 0.75], [0.34617, 0.01283, 0.16025], [0.65383, 0.98717, 0.83975]]}, "structure_after_relaxing": {"cell_angstrom": [[7.8468, 0.5637, -0.4471], [3.5509, 6.6748, -0.4615], [2.8214, 1.7442, 7.9633]], "symbols": ["Au", "Ni", "In", "Pb", "Pb", "Ni", "Ni", "In", "Pb", "Pb", "Ni", "Ni", "In", "Pb", "Pb", "Ni", "Ni", "In", "In", "In"], "fractional_positions": [[0.03753, 0.75111, 0.79825], [0.83283, 0.1898, 0.75039], [0.00403, 0.00858, 0.48769], [0.83895, 0.48938, 0.88792], [0.20345, 0.48833, 0.52836], [0.17686, 0.79308, 0.24907], [0.95187, 0.25735, 0.20732], [0.00151, 0.01137, 0.00604], [0.803, 0.50541, 0.46104], [0.15454, 0.49614, 0.12619], [0.61101, 0.28147, 0.53058], [0.39252, 0.71505, 0.46921], [0.55347, 0.49094, 0.21751], [0.30773, -0.00432, 0.6625], [0.69355, 1.00437, 0.33526], [0.57439, 0.21596, 0.04459], [0.42488, 0.78341, 0.95629], [0.46204, 0.50585, 0.78236], [0.36921, 0.0019, 0.17728], [0.60661, 1.01479, 0.82214]]}, "additives_sites": "One ordered arrangement, the lowest that the learned potential PET-MAD found on relaxing candidates. It also gave the starting volume.", "run_times": ["search of arrangements with the learned potential PET-MAD (20 atoms): 82 s on 16 vCPUs (Intel Xeon).", "r²SCAN relaxation of the cell, 2 runs (20 atoms): 1,431 to 3,177 s each on 16 vCPUs (Intel Xeon).", "r²SCAN bands in the DFT code (20 atoms): 311 s on 16 vCPUs (Intel Xeon)."]}